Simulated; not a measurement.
{"formula": "Cu2Ga3Al", "space_group": "P-4m2", "property": "Bader charges", "method": {"name": "r²SCAN, with Bader's analysis of the density", "program": "our DFT code", "known_error": "In our tests on over 100 crystals, our DFT code's and VASP's mean charges of an element differed by 0.01 e in the median, and by about 0.3 e at most, in perchlorates, where our DFT code's match a calculation with all the electrons."}, "notes": ["Sites are numbered by element in the order of the structure's list, and are given only where an element's atoms differ by 0.05 e or more.", "A Bader charge is not an oxidation state: in a salt it's usually smaller, and in an alloy it also counts how the atoms share the space.", "Our own script averages the atoms' charges, and gives any maximum of the density on a bond between two like atoms of a non-metal or metalloid to those atoms.", "Electrons between the atoms, as in an electride, count as an atom's unless the density has a maximum there."], "structure": {"cell": {"a": 4.058, "c": 5.723}, "sites": [["Cu", "2g", 0, 0.5, 0.2514], ["Ga", "1a", 0, 0, 0], ["Ga", "1b", 0.5, 0.5, 0], ["Ga", "1c", 0.5, 0.5, 0.5], ["Al", "1d", 0, 0, 0.5]], "relaxed_in": "r²SCAN", "starting_structure": "a calculated one from the Open Quantum Materials Database"}, "values": {"mean_charges_e": {"Cu": -1.04, "Ga": 0.15, "Al": 1.62}, "charges_of_unlike_sites_e": {"Ga1": 0.14, "Ga2": 0.26, "Ga3": 0.07}, "mean_basin_volumes_Å3": {"Cu": 17.6, "Ga": 16.7, "Al": 9.1}}, "ground_state": {"method": "r²SCAN", "program": "our DFT code", "energy_above_hull_meV_per_atom": 5, "magnetic_order": "none"}, "run_times": {"this_property": ["Our DFT code, r²SCAN single point with Bader charges (6 atoms, 864 k-points): 21 s on 4 vCPUs (AMD EPYC)."]}}